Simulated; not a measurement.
{"formula": "Sb6O7(SO4)2", "space_group": "Ccc2", "property": "band gap", "method": {"name": "HSE06, without phonons or spin–orbit coupling, but for the values that name the coupling", "program": "dft"}, "notes": ["The change that spin–orbit coupling makes to the gap is from HSE06 made self-consistent with it.", "Coordinates of k are in the reciprocal axes of the conventional cell."], "structure": {"cell": {"a": 12.192, "b": 18.908, "c": 5.911}, "sites": [["Sb", "8d", 0.0905, 0.2084, 0], ["Sb", "8d", 0.1081, 0.0663, 0.366], ["Sb", "8d", 0.1901, 0.4343, 0.9782], ["O", "4a", 0, 0, 0.225], ["O", "8d", 0.0075, 0.1656, 0.2669], ["O", "8d", 0.0566, 0.2863, 0.5877], ["O", "8d", 0.077, 0.414, 0.5368], ["O", "8d", 0.1531, 0.1025, 0.046], ["O", "8d", 0.1906, 0.332, 0.3209], ["O", "8d", 0.2175, 0.3463, 0.7245], ["O", "8d", 0.24, 0.0012, 0.2562], ["S", "8d", 0.1328, 0.3458, 0.5343]], "relaxed_in": "r²SCAN", "starting_structure": "a measured one from the Crystallography Open Database"}, "values": {"band_gap_eV": 4.57, "gap_type": "indirect", "valence_top_at": "zone-boundary point k = (0, 1, 0)", "conduction_bottom_at": "Γ", "least_direct_gap_eV": 4.6, "least_direct_gap_at": "Γ", "band_gap_with_spin_orbit_eV": 4.51, "least_direct_gap_with_spin_orbit_eV": 4.54}, "ground_state": {"method": "r²SCAN", "program": "dft", "energy_above_hull_meV_per_atom": 0, "band_gap_eV": 3.84, "band_gap_with_spin_orbit_eV": 3.78, "magnetic_order": "none"}, "notes_on_the_results": {"on_the_method": {"known_error": "In our tests on crystals other than halides to which it gave 4 to 6 eV, HSE06 missed 14 measured band gaps by 0.4 eV on average, nearly always too narrow, and 28 edges of absorption by as much, either way."}}, "run_times": {"this_property": ["HSE06 single point with band energies (46 atoms, 12 k-points, bands at 4 k-points): 52 s on 32 vCPUs (AMD EPYC).", "HSE06 single point with band energies (46 atoms, 9 k-points, bands at 1 k-point): 54 s on 16 vCPUs (AMD EPYC).", "HSE06+SOC single point with band energies (46 atoms, 9 k-points, bands at 1 k-point): 12 min on 8 vCPUs (AMD EPYC).", "Together these used 2.4 vCPU-hours."]}}